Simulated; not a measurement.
{"formula": "Pt3CuGa", "space_group": "C2/c", "property": "optical response and colour of a metal", "method": {"name": "r²SCAN", "program": "dft", "known_error": "In our tests on 21 metals, its reflectance near 633 nm missed the measured one by 4 percentage points in the median, but by 19 to 28 in copper, TiN and AuAl₂, and in an earlier test by 38 in VN."}, "notes": ["The spectrum is that of independent particles, without local fields or spin–orbit coupling. The free electrons' damping isn't calculated, but taken as 0.1 eV. The transitions between bands are smeared by 0.1 eV, and their lifetimes, which would smooth peaks and dips, are left out.", "A reflectance is a flat surface's at normal incidence, and the colour is that of its mirror reflection in daylight. They and ε are means over polarisations. The film is free-standing and has that mean ε, and the sunlight is AM1.5G. The sphere is far smaller than the wavelength, and a value for a range is a mean over photon energy.", "r²SCAN puts the filled d bands of Cu too high, so any transitions from them begin too low, in a true metal by some tenths of an eV.", "The lowest plasmon is taken as the first energy at which ε₁ rises through zero with an ε₂ under 2, or under 5 if that zero is sharp."], "values": {"unscreened_plasma_energy_of_free_electrons_eV": 5.35, "least_unscreened_plasma_energy_over_polarisations_eV": 4.48, "polarisation_of_plasmon_and_onset": "in the direction in which the crystal conducts best", "lowest_plasmon_eV": null, "interband_onset_eV": null, "reflectance_percent": {"450 nm": 50, "550 nm": 57, "633 nm": 62, "650 nm": 63}, "permittivity_at_633_nm": {"ε1": -7.7, "ε2": 17}, "interband_ε2": {"0.5 eV": 98, "0.75 eV": 45, "1 eV": 31, "1.25 eV": 25, "1.5 eV": 23, "2 eV": 16, "3 eV": 12, "5 eV": 6.6}, "plasmonic_quality_−ε1/ε2_at_633_nm": 0.45, "colour_CIELAB": {"L*": 80, "a*": 1, "b*": 6, "C*": 7}, "sunlight_absorbed_by_an_opaque_piece_percent": 35, "daylight_through_a_10_nm_film_percent": 28, "width_of_hyperbolic_range_eV": 0.0, "absorption_of_a_small_sphere_in_water_um2_per_um3": {"400 to 700 nm": 19, "700 to 1350 nm": 4.8}, "mean_interband_ε2_from_800_to_2500_nm": 38}, "structure": {"cell": {"a": 4.356, "b": 15.272, "c": 4.361, "beta": 99.89}, "sites": [["Pt", "4e", 0, 0.0588, 0.25], ["Pt", "4e", 0, 0.2496, 0.25], ["Pt", "4e", 0, 0.4387, 0.25], ["Cu", "4e", 0, 0.8493, 0.25], ["Ga", "4e", 0, 0.6517, 0.25]], "relaxed_in": "r²SCAN", "starting_structure": "a calculated one from the Alexandria database"}, "ground_state": {"method": "r²SCAN", "program": "dft", "energy_above_hull_meV_per_atom": 49, "magnetic_order": "none"}, "notes_on_the_results": {"notes": ["The free electrons' plasma energy is 5.35 eV (6.1 at 18° from a, 5.3 at 28° from c and 4.5 along b). The plasmon is given for light polarised in the direction in which the crystal conducts best. That polarisation's ε₁ first rises through zero at 4.34 eV, but with an ε₂ of 6.5 that is too damped to count as a plasmon. That polarisation has no plasmon up to 24 eV.", "For light polarised in the direction in which the crystal conducts best, the ε₂ of the transitions between bands is already over 1 at 0.3 eV, the lowest energy that is looked at, so no onset is given.", "At 633 nm, depending on the polarisation, the reflectance runs from 58 to 67%, a contrast of 9 points.", "The absorption of a small sphere of it in water has no strong, clear peak between 0.5 and 5 eV, but rises to 57 μm² per μm³ by 5 eV. The sphere's plasmon needs ε₁ near −3.5 and a small ε₂.", "From 7.27 eV to 8 eV, the highest that is looked at, ε₁ is negative for one polarisation and positive for another, and that is the widest of several such stretches. But to count as hyperbolic it has to be larger in size than ε₂ in both, and no such range is 0.05 eV wide. Within that stretch it comes nearest at 7.62 eV, where ε is −0.31 + 5.5i at 39° from c and 0.30 + 5.2i along b."]}, "run_times": {"this_property": ["r²SCAN single point with independent-particle optics (10 atoms, 480 k-points, 240-point k-mesh for the optics, 164 bands, k·p interpolation between the k-points): 1.8 min on 16 vCPUs (Intel Xeon)."]}}